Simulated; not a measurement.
{"kind": "a ferroelectric domain wall in a random alloy", "material": "Al₀.₈₃₃Sc₀.₀₈₃B₀.₀₈₃N", "phase": "wurtzite (P6₃mc), whose non-polar parent has flat hexagonal layers. That phase is assumed, and needn't be the stable one, nor switch in practice", "condition": "on its own relaxed lattice", "wall": "180° wall on (10-10), the zigzag inversion boundary IDB*", "method": "Plane-wave PAW DFT at 0 K, with no applied field and no zero-point energy, in the DFT code, whose builds are named with the runs below. The main method is r²SCAN+rVV10, on whose forces the structures were relaxed. The periodic cell has 216 sites and two walls, and is 24 Å long. It holds one random arrangement (number 1), with the guests spread evenly over the planes, and its lattice is the single domain's, relaxed in the host's shape. The wall's energy is the mean of four walls, from two cells in which the domains have changed places, so that the alloy's local preference for either domain cancels. One wall was then put at four places, 2.7 Å apart, which climbing elastic bands join, with the wall held flat, so that all the rows of atoms in one plane reverse together. A wall that moves row by row meets lower barriers. The learned potential PET-MAD proposed starts and steps. It relaxed 6 shaken copies of each single domain, 11 of each place of the wall and several starting paths for each band, and DFT tried the lowest. A copy of a single domain in which a row had reversed wasn't counted, though in a rich alloy one can be lower. The values in r²SCAN, PBEsol, LDA and HSE06 are single points on the main method's structures, stretched as each one's lattice of the pure host is, which tend to agree better than separate relaxations would. In a rich alloy the pure host's stretch leaves the other methods under stress. The DFT code's energies are on a shifted 2×2×1 k-mesh, at a cutoff of 540 eV (510 in HSE06). Its search for lower electronic states was on for each of those points, which were closed shells, without spin.", "numerical_checks": "One arrangement in a small cell is only a sample. Along one series of AlScN the wall's energy strayed from a smooth trend by up to about 20%. Barriers hold only for the cell that is named, since in AlN eight lone defects' effects on one changed by 100% of their mean size, on average, in a cell of twice the area.", "series": ["The 180° wall on (10-10), the zigzag inversion boundary IDB*, in AlN alloyed with Sc and B in the ratio 1:1, in arrangement 1, changing the share of its Al that is replaced", "The 180° wall on (10-10), the zigzag inversion boundary IDB*, in AlN with about 17% of its Al replaced, in arrangement 1, changing the guests"], "lab_check": "No measured barrier or binding energy was found, nor any directly measured wall energy, so those are unchecked. The main method met five of six marks on walls' structure and gap, which were set beforehand. At GaN's (10-10) wall one domain's Ga layers lie 7.5 pm along c from the other's N layers, against a measured 8 ± 1 (7% less), and the wall expands by 4.7 pm, against 0 ± 4, which is the miss (1.7% of the planes' spacing; Labat et al., doi:10.1021/acsnano.5b03857). That plane is lower than (11-20), as is seen. The gap there is unchanged within 0.4%, where luminescence suggests a fall of 0.55% (arXiv:1607.04036). That met its mark only barely, so small changes of a gap shouldn't be trusted. In GaN with 31% Sc, the steps between facing columns are 2% larger for the metals, and 15% smaller for N, than those imaged in a film that its authors modelled at that share (arXiv:2312.08645).", "doubts": ["Some of these results are doubtful; see the notes after them."], "wall_energy_mJ_per_m2": {"r²SCAN+rVV10": 251, "r²SCAN": 239, "PBEsol": 251, "LDA": 265, "HSE06": 243}, "mean_barrier_of_the_three_steps_in_both_directions_mJ_per_m2": {"r²SCAN+rVV10": 506, "r²SCAN": 506, "PBEsol": 460, "LDA": 478, "HSE06": 503}, "agreement": "The methods agree on the sign of the wall's energy, and span 10% of the largest value. The methods agree on the sign of the mean barrier to one step of the wall, and span 9% of the largest value.", "frame": "The wall lies in the xy plane, with the domain A above it and B below, and a step moves it upwards, so that B grows. From the non-polar parent, A's cations are shifted against its anions towards +x, and B's towards −x, and at a 90° wall both towards +z as well. A row is a line of atoms along x.", "steps": [{"band": 1, "cations_in_the_rows_that_reverse": {"Al": 10, "Sc": 1, "B": 1}, "barrier_upwards_and_downwards_eV": {"r²SCAN+rVV10": [2.984, 2.711], "r²SCAN": [3.004, 2.732], "PBEsol": [2.72, 2.458], "LDA": [2.789, 2.524], "HSE06": [2.972, 2.696]}}, {"band": 2, "cations_in_the_rows_that_reverse": {"Al": 10, "Sc": 1, "B": 1}, "barrier_upwards_and_downwards_eV": {"r²SCAN+rVV10": [2.734, 2.773], "r²SCAN": [2.718, 2.756], "PBEsol": [2.547, 2.585], "LDA": [2.599, 2.639], "HSE06": [2.697, 2.743]}}, {"band": 3, "cations_in_the_rows_that_reverse": {"Al": 10, "Sc": 1, "B": 1}, "barrier_upwards_and_downwards_eV": {"r²SCAN+rVV10": [2.766, 3.45], "r²SCAN": [2.766, 3.495], "PBEsol": [2.545, 3.064], "LDA": [2.623, 3.102], "HSE06": [2.744, 3.439]}}], "in_r²SCAN+rVV10": {"lattice_Å": {"a": 3.115, "c": 4.917}, "shift_between_the_domains_as_a_share_of_the_pure_host's": 0.983, "wall's_area_in_the_cell_Å2": 91.9, "pure_host's_wall_energy_mJ_per_m2": 257, "bonds_and_charges": {"about": "An ion's neighbours are the counter-ions within 1.27 times the mean of its three shortest bonds.", "in_a_single_domain": {"Al": {"ions_by_number_of_neighbours": {"4": 90}, "shortest_mean_longest_bond_Å": [1.817, 1.892, 2.011], "least_and_most_Bader_charge": [2.48, 2.5]}, "N": {"least_and_most_Bader_charge": [-2.51, -2.15]}, "Sc": {"ions_by_number_of_neighbours": {"4": 7, "5": 2}, "shortest_mean_longest_bond_Å": [2.007, 2.087, 2.637], "least_and_most_Bader_charge": [1.86, 1.92]}, "B": {"ions_by_number_of_neighbours": {"3": 5, "4": 4}, "shortest_mean_longest_bond_Å": [1.454, 1.602, 1.858], "least_and_most_Bader_charge": [2.15, 2.25]}}, "within_2.9_Å_of_the_walls": {"Al": {"ions_by_number_of_neighbours": {"4": 40}, "shortest_mean_longest_bond_Å": [1.815, 1.889, 2.029], "least_and_most_Bader_charge": [2.49, 2.51]}, "N": {"least_and_most_Bader_charge": [-2.51, -2.27]}, "Sc": {"ions_by_number_of_neighbours": {"4": 3, "5": 1}, "shortest_mean_longest_bond_Å": [1.999, 2.071, 2.237], "least_and_most_Bader_charge": [1.87, 1.91]}, "B": {"ions_by_number_of_neighbours": {"3": 3, "4": 1}, "shortest_mean_longest_bond_Å": [1.44, 1.565, 1.68], "least_and_most_Bader_charge": [2.23, 2.26]}}}}, "gap_on_the_k-mesh,_which_misses_Γ,_in_a_single_domain_and_with_the_walls_eV": {"r²SCAN+rVV10": [3.33, 3.35], "HSE06": [4.16, 4.14]}, "structure_in_r²SCAN+rVV10": {"about": "The atoms within 2.9 Å of the plane where the domains were joined, in Å.", "cell": [[9.834, 0.0, 0.0], [0.0, 9.345, 0.0], [-0.026, 1.608, 24.405]], "atoms": ["Al -0.354 6.280 -1.851", "N 2.634 6.253 -2.054", "Al -0.462 -0.040 -1.821", "N 2.594 0.010 -1.822", "Al -0.384 3.142 -1.825", "N 2.660 3.153 -1.813", "Al 4.559 6.191 -1.832", "N 7.568 6.442 -1.854", "Sc 4.672 0.019 -1.751", "N 7.437 -0.195 -1.827", "Al 4.555 3.168 -1.757", "N 7.575 3.161 -1.833", "Al 2.033 7.759 -1.071", "N 0.167 7.804 -0.993", "Al 2.029 1.588 -1.000", "N 0.072 1.546 -0.966", "Al 2.094 4.733 -1.002", "N 0.166 4.711 -0.969", "B 6.892 7.734 -1.398", "N 5.463 7.626 -0.948", "Al 7.102 1.560 -0.900", "N 5.216 1.715 -0.841", "Al 7.033 4.792 -0.952", "N 5.128 4.708 -0.881", "Al 0.264 7.762 0.879", "N 2.182 7.651 0.754", "Al 0.262 1.581 0.933", "N 2.174 1.670 0.821", "Al 0.317 4.679 0.923", "N 2.232 4.710 0.890", "Al 5.499 7.694 0.974", "N 7.341 7.561 1.137", "Al 5.351 1.592 1.009", "N 7.269 1.543 0.981", "Al 5.284 4.750 1.009", "N 7.251 4.902 0.959", "Sc 2.756 9.315 1.785", "N -0.154 9.327 1.815", "Al 2.816 3.139 1.745", "N -0.238 3.151 1.801", "Al 2.812 6.259 1.774", "N -0.435 6.208 1.714", "Al 7.783 9.227 1.892", "N 4.871 9.308 1.768", "Al 7.744 3.197 1.836", "N 4.732 3.150 1.827", "B 7.926 6.264 1.360", "N 4.702 6.268 1.883"]}, "notes_on_the_results": {"doubts": ["As those two cells relaxed, 2 of their 108 rows moved by over a third of a reversal, so the walls aren't all flat."]}, "run_times": ["r²SCAN+rVV10 relaxation of the unit cell, with starts or steps proposed by the learned potential PET-MAD, and its Berry phases (4 atoms): 26 s on 8 vCPUs (AMD EPYC).", "r²SCAN+rVV10 relaxations and elastic bands of a clean wall in the DFT code, with starts or steps proposed by the learned potential PET-MAD (36 atoms): 259 s on 8 vCPUs (AMD EPYC).", "r²SCAN+rVV10 single points, with a search for lower electronic states (36 atoms): 39 s on 8 vCPUs (AMD EPYC).", "r²SCAN+rVV10 relaxations of the alloy's two single domains, in the DFT code, with starts or steps proposed by the learned potential PET-MAD (216 atoms): 765 s on 16 vCPUs (AMD EPYC).", "r²SCAN+rVV10 relaxations of the alloy with the wall at one place, in the DFT code, with starts or steps proposed by the learned potential PET-MAD, 5 runs (216 atoms): 268 to 395 s each on 16 vCPUs (AMD EPYC).", "r²SCAN+rVV10 elastic bands of one step of the wall, in the DFT code, with starts or steps proposed by the learned potential PET-MAD, 3 runs (216 atoms): 2,118 to 5,959 s each on 16 vCPUs (AMD EPYC).", "r²SCAN+rVV10 single points, with a search for lower electronic states (216 atoms): 1,299 s on 16 vCPUs (AMD EPYC).", "r²SCAN relaxation of the unit cell, with starts or steps proposed by the learned potential PET-MAD, and its Berry phases (4 atoms): 22 s on 8 vCPUs (AMD EPYC).", "r²SCAN single points, with a search for lower electronic states (216 atoms): 1,073 s on 16 vCPUs (AMD EPYC).", "PBEsol relaxation of the unit cell, with starts or steps proposed by the learned potential PET-MAD, and its Berry phases (4 atoms): 20 s on 8 vCPUs (AMD EPYC).", "PBEsol single points, with a search for lower electronic states (216 atoms): 296 s on 16 vCPUs (AMD EPYC).", "LDA relaxation of the unit cell, with starts or steps proposed by the learned potential PET-MAD, and its Berry phases (4 atoms): 17 s on 8 vCPUs (AMD EPYC).", "LDA single points, with a search for lower electronic states (216 atoms): 249 s on 16 vCPUs (AMD EPYC).", "HSE06 relaxation of the unit cell, with starts or steps proposed by the learned potential PET-MAD (4 atoms): 19 s on 8 vCPUs (AMD EPYC).", "HSE06 single points, with a search for lower electronic states (216 atoms): 121 s on one H200."]}